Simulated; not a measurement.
{"formula": "Ti3Mn4P4", "space_group": "Immm", "property": "electric field gradients and quadrupole couplings", "method": {"name": "r²SCAN", "program": "dft", "known_error": "In our tests on 74 crystals, none a known magnet or with a U, 83 quadrupole couplings lay typically 10% from the measured ones, but small ones can be far off, and in four salts with nearly degenerate d orbitals Fe's Mössbauer splittings were mostly 1.6 to 3 times too large."}, "notes": ["The gradients are for atoms at rest. Vzz is the tensor's principal value of largest size. A coupling is the size of eQVzz/h, for the isotope's tabulated quadrupole moment Q (Stone, IAEA, INDC(NDS)-0833, 2021). A site's number counts its element's sites in the structure's order.", "The gradients are those of the magnetic state, whose order, uneven filling of the orbitals or slight distortion can give a site a gradient or an asymmetry that the structure's symmetry forbids. Where it makes a site's atoms differ, the largest is given. An NQR line leaves out the hyperfine field of that order, which would split it.", "The remaining notes are on the crystal's structure and ground state.", "r²SCAN can give a metal moments that are too large, or that the real one lacks, and can choose the wrong order."], "caution": "Some of these results are doubtful; see the notes after them.", "values": {"sites": {"Ti1": {"Vzz_1e21_V_per_m2": 1.62, "asymmetry": 0.62, "isotope": "49Ti", "quadrupole_coupling_size_MHz": 9.7, "highest_NQR_line_MHz": 2.0}, "Ti2": {"Vzz_1e21_V_per_m2": -3.08, "asymmetry": 0.46, "isotope": "49Ti", "quadrupole_coupling_size_MHz": 18.4, "highest_NQR_line_MHz": 3.85}, "Mn": {"Vzz_1e21_V_per_m2": 0.32, "asymmetry": 0.53, "Vzz_axis": "towards a neighbouring P", "isotope": "55Mn", "quadrupole_coupling_size_MHz": 2.52, "highest_NQR_line_MHz": 0.72}, "P1": {"Vzz_1e21_V_per_m2": -4.06, "asymmetry": 0.93}, "P2": {"Vzz_1e21_V_per_m2": -2.41, "asymmetry": 0.83}}}, "structure": {"cell": {"a": 3.455, "b": 6.79, "c": 12.269}, "sites": [["Ti", "2a", 0, 0, 0], ["Ti", "4j", 0.5, 0, 0.3867], ["Mn", "8l", 0, 0.3017, 0.3261], ["P", "4h", 0, 0.204, 0.5], ["P", "4i", 0, 0, 0.2275]], "relaxed_in": "r²SCAN", "starting_structure": "a calculated one from the Alexandria database"}, "ground_state": {"method": "r²SCAN", "program": "dft", "energy_above_hull_meV_per_atom": 84, "magnetic_order": "antiferromagnetic"}, "notes_on_the_results": {"notes": ["By Löwdin's projections, Mn's d orbitals hold 5.99 electrons, and dxy + dx²−y² − (dxz + dyz)/2 − dz² is +0.03, with z along the axis of Vzz. These counts move charge from anions to cations, so they compare only between sites with like neighbours, and to about 0.03 electron. A positive imbalance makes Vzz more positive, but uneven p orbitals, which aren't counted, often outweigh it.", "At Ti1, Ti2, P1 and P2, a coarser mesh of k-points may change the gradient by up to a quarter, or by 0.04 × 10²¹ V/m² where it is small.", "Where the asymmetry is near 1, Vzz's sign and axis say little."]}, "run_times": {"this_property": ["r²SCAN single point with electric field gradients, 2 runs (11 atoms, spin-polarised): 49 s (648 k-points) and 75 s (1,296 k-points) on 16 vCPUs (AMD EPYC).", "r²SCAN single point (11 atoms, 648 k-points, spin-polarised): 48 s on 16 vCPUs (AMD EPYC).", "Together these used 46 vCPU-minutes."]}}